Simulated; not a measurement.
{"title": "Diffusion of Fe through AuAl₂, by Al vacancies", "series": ["Fe in intermetallic compounds, on a host atom's site", "Guests in AuAl₂, on the Al site"], "method": "Plane-wave PAW DFT in our DFT code, in a neutral periodic cell of the ideal crystal, of fixed size, at 0 K, with no zero-point energy or spin–orbit coupling. The learned potential PET-MAD-S 1.6 proposed starting structures, and gives none of the values. r²SCAN relaxed them with quicker settings: a 2×2×2 k-mesh, a smearing of 0.2 eV, coarser grids, larger cores for a host's late metals, and plane waves that fade out around 390 eV. r²SCAN's energies are single points at those structures, on a 6×6×6 mesh (interpolated from a coarser one) with that cutoff at 510 eV and a search for lower electronic and magnetic states, and are extrapolated from a smearing of 0.1 eV to none. PBEsol, RPBE and optB86b-vdW gave single points on the coarse mesh, with spin only where r²SCAN has moments and with those structures stretched to each one's own lattice, and take r²SCAN's correction for the mesh.", "search": "The potential found 21 forms and tried 101 paths between them. r²SCAN then made 23 relaxations, screened the saddles that could matter by single points, and made 19 climbing-image elastic bands, from bent starts. No saddle's vibrations were calculated. The search allows one vacancy, within 5.5 Å of the guest, and at most one host atom on a wrong site, so it leaves out clusters of vacancies. This is diffusion through the perfect lattice, while in a real film grain boundaries are often much faster.", "definitions": "The migration barrier is the highest saddle of the lowest path found on which the guest can travel without end, over the defect's lowest form. The pair has to travel as a whole, so the vacancy must also get round the guest, or leave it and come back. A binding energy is positive where the two attract. The activation energies are the highest saddle over the lone guest on its site, with and without the cost of making the vacancy, and hold at low temperature while few guests are paired. But where a vacancy costs less than the binding energy, most guests on these sites are paired in equilibrium, so the one with equilibrium vacancies counts from the pair, and equals the migration barrier. Clusters aren't allowed for. A guest that prefers another sort of site has to pay that difference too. A removed host atom goes to a reservoir at either of two limits. Each is where the host meets that pure element (face-centred cubic Au; face-centred cubic Al) or, if that comes first, where the other element's vacancies cost nothing. Each method has its own limits, which are named as in r²SCAN. These are outer bounds, which ignore antisites, the host's other compounds and any that the guest would form. A relaxation volume is by how much the defect would swell a free crystal, and directions are on the conventional cell's three axes.", "known_errors": "Against measurements, the main method's activation energies with equilibrium vacancies, taken at a pure element's chemical potential or midway between the two and not at these records' narrower limits, were 51% off on average (2.25 eV, and at worst 101% too high, for Mo in MoSi₂) for 10 cases in TiC, ZrC, NbC, NiAl, MoSi₂, TiSi₂, CoSi₂ and TiN, and 9 were too high. That misses our mark for the values. The other functionals erred alike. The cell's size and the search's limits explain a part. The rest, which wasn't tested, is probably that real samples are off stoichiometry, and diffuse by clusters of defects or along boundaries. So diffusion in a real film may be many decades faster. The barrier wasn't checked apart from the other terms. In tests, a final mesh 1.6 times as dense moved 9 barriers by 0.01 eV on average (0.4% of their size, and 0.03 eV at most), and 21 vacancies' formation energies by 0.03 eV on average (1.4% of their size, and 0.13 eV at most). Cells of twice the size moved 14 barriers by 0.09 eV on average (3.0% of their size, and 0.39 eV at most), and 12 vacancies' formation energies by 0.07 eV on average (2.3% of their size, and 0.29 eV at most). VASP in our DFT code's place moved 7 barriers by 0.01 eV on average (0.3% of their size, and 0.02 eV at most), and 4 vacancies' formation energies by 0.01 eV on average (0.3% of their size, and 0.02 eV at most). The search can miss a lower path or form. Of 53 routes that a test searched again, twice as hard and with other potentials, 4 ended with a saddle or a resting form over 0.1 eV lower, and 2 with one that much higher, by up to 23% of the barrier. Binding energies are less sure in proportion. The denser mesh moved 7 of them by 0.03 eV on average (9% of their size, and 0.06 eV at most), and the larger cells moved 10 by 0.04 eV (10%, and 0.14 eV at most).", "doubts": ["Some of these results are doubtful; see the notes after them."], "host": {"name": "AuAl₂", "structure": "fluorite", "space_group": "Fm-3m (225)", "r²SCAN lattice constants, Å": [6.012, 6.012, 6.012], "r²SCAN bulk modulus, GPa": 118, "supercell": "96 sites, at least 12.02 Å from their images", "formation energy, eV per atom": {"r²SCAN": -0.48, "PBEsol": -0.45, "RPBE": -0.42, "optB86b-vdW": -0.44}, "r²SCAN mean Bader charges, e": {"Au": -3.81, "Al": 1.9}, "r²SCAN chemical potentials, in eV from the pure elements'": {"Au-rich": {"Au": 0.0, "Al": -0.73}, "Al-rich": {"Au": -1.45, "Al": 0.0}}}, "values": {"migration barrier, eV": {"r²SCAN": 1.02, "PBEsol": 1.11, "RPBE": 1.04, "optB86b-vdW": 1.03}, "vacancy's formation energy, eV": {"against pure Al": {"r²SCAN": 1.9, "PBEsol": 1.92, "RPBE": 1.49, "optB86b-vdW": 1.74}, "Au-rich": {"r²SCAN": 1.18, "PBEsol": 1.24, "RPBE": 0.86, "optB86b-vdW": 1.08}, "Al-rich": {"r²SCAN": 1.9, "PBEsol": 1.92, "RPBE": 1.49, "optB86b-vdW": 1.74}}, "activation energy with equilibrium vacancies, eV": {"Au-rich": {"r²SCAN": 2.13, "PBEsol": 2.06, "RPBE": 1.6, "optB86b-vdW": 1.86}, "Al-rich": {"r²SCAN": 2.86, "PBEsol": 2.74, "RPBE": 2.22, "optB86b-vdW": 2.52}}, "binding energy of the lowest pair, eV": {"r²SCAN": 0.06, "PBEsol": 0.29, "RPBE": 0.31, "optB86b-vdW": 0.25}, "activation energy at a fixed concentration of vacancies, eV": {"r²SCAN": 0.95, "PBEsol": 0.82, "RPBE": 0.74, "optB86b-vdW": 0.78}, "r²SCAN binding energy of a pair 5.21 Å apart, eV": 0.04, "the path's highest hop that moves the guest": {"in which": "the guest moves 2.54 Å", "its top over the lowest pair, eV": {"r²SCAN": 0.82, "PBEsol": 1.06, "RPBE": 0.91, "optB86b-vdW": 0.99}}, "directions": "That barrier is for travel in all three dimensions.", "agreement": "r²SCAN, PBEsol, RPBE and optB86b-vdW put the migration barrier from 1.02 to 1.11 eV, a spread of 9% of r²SCAN's value."}, "rates": {"about": "Each is log₁₀ of a rate in s⁻¹, as ν exp(−E/kT) with that functional's energy. ν is 4.7 THz, the frequency in a sine-shaped well of the limiting hop's r²SCAN height, length and mass. That leaves out the entropy and the number of equivalent hops, which can add two or more decades, and an error of 0.1 eV is 0.75 decades at 400 °C.", "one pair's passages over the highest saddle": {"100 °C": {"r²SCAN": -1.1, "PBEsol": -2.3, "RPBE": -1.4, "optB86b-vdW": -1.3}, "400 °C": {"r²SCAN": 5.1, "PBEsol": 4.4, "RPBE": 4.9, "optB86b-vdW": 4.9}, "800 °C": {"r²SCAN": 7.9, "PBEsol": 7.5, "RPBE": 7.8, "optB86b-vdW": 7.8}}}, "the lowest form, in r²SCAN": {"form": "The guest lies off the sites, 2.6 Å from the nearest. Empty sites: Al (2.6 Å from the guest), Al (2.6 Å from the guest).", "guest's nearest atoms' distances, Å": {"Al": [2.64, 2.64, 2.64, 2.64, 2.64, 2.64], "Au": [2.99, 2.99, 2.99, 2.99, 2.99, 2.99]}, "guest's Bader charge, e": -0.05, "guest's Bader volume, Å³": 15.2, "guest's moment, μB": 2.56, "relaxation volume, Å³": -5.8, "atoms around the guest (x y z from it, Å)": "Al 1.54 -1.48 1.54; Al -1.48 1.54 1.54; Al 1.54 1.54 -1.48; Al 1.48 -1.55 -1.55; Al -1.55 -1.55 1.48; Al -1.55 1.48 -1.55; Au 2.99 0.00 0.00; Au -0.01 2.99 -0.01; Au -0.01 0.00 2.99; Au 0.00 -2.99 0.00; Au 0.00 0.00 -2.99; Au -2.99 0.00 0.00"}, "the highest saddle, in r²SCAN": {"on a hop in which": "an atom of Al moves 2.98 Å", "that atom's nearest atoms' distances, Å": {"Au": [2.48, 2.48, 2.98], "Al": [2.81, 2.88, 3.03], "Fe": [2.83]}, "guest's nearest atoms' distances, Å": {"Au": [2.61, 2.62, 2.63, 2.67], "Al": [2.83, 2.9, 2.98, 3.05, 3.06, 3.07]}, "guest's Bader charge, e": 0.56, "guest's Bader volume, Å³": 14.3, "guest's moment, μB": 3.18, "relaxation volume, Å³": -0.1, "atoms around the guest (x y z from it, Å)": "Au 1.56 -1.46 -1.50; Au -1.44 -1.38 1.70; Au -1.42 1.61 -1.51; Au 1.58 1.55 1.50; Al -1.58 -2.27 -0.61; Al -2.89 0.13 0.06; Al 0.06 0.06 -2.98; Al 3.05 0.04 0.01; Al 0.13 0.10 3.06; Al 0.09 3.07 0.00"}, "path": {"about": "Energies here are r²SCAN's with the quicker settings, over form A, which is the lowest with the final ones. These hops can be repeated without end, and each round advances the guest by 3.01 Å along [1 0 0] on average.", "forms": {"A": {"energy, eV": 0.0, "form": "The guest lies off the sites, 2.6 Å from the nearest. Empty sites: Al (2.6 Å from the guest), Al (2.6 Å from the guest)."}, "B": {"energy, eV": -0.02, "form": "The guest is on a site of Al, 0.04 Å from its centre. Empty site: Al (4.2 Å from the guest)."}, "C": {"energy, eV": 0.04, "form": "The guest is on a site of Al, 0.0 Å from its centre. Empty site: Al (3.0 Å from the guest)."}, "D": {"energy, eV": -0.02, "form": "The guest lies off the sites, 2.57 Å from the nearest. Empty sites: Al (2.6 Å from the guest), Al (2.6 Å from the guest)."}}, "hops": [{"from": "B", "to": "C", "in which": "an atom of Al moves 2.98 Å", "top, eV": 1.07}, {"from": "C", "to": "B", "in which": "an atom of Al moves 2.98 Å", "top, eV": 1.07}, {"from": "B", "to": "D", "in which": "the guest moves 2.54 Å", "top, eV": 0.75}, {"from": "D", "to": "B", "in which": "the guest moves 2.54 Å", "top, eV": 0.75}]}, "notes_on_the_results": {"doubts": ["The search stopped with hops still untried that might give a lower path."]}, "run_times": ["r²SCAN relaxation of the perfect supercell, in our DFT code (96 atoms): 43 s on 16 vCPUs (AMD EPYC).", "r²SCAN single points at the full cutoff, on the fine mesh with a search for lower electronic states, and on the coarse mesh, in our DFT code, 9 runs (95 to 96 atoms): 25 to 56 s each on one H100.", "single points in PBEsol, RPBE, optB86b-vdW, in our DFT code, 4 runs (95 to 96 atoms): 10 to 113 s each on one H100.", "relaxations of a reference crystal or molecule in each functional, in our DFT code, 8 runs (1 to 3 atoms): 6 to 23 s each on 8 vCPUs (AMD EPYC, AMD EPYC 9755, Intel Xeon).", "a search for forms and paths with the learned potential PET-MAD-S 1.6, which only proposes structures (95 atoms): 1,026 s on 8 vCPUs (Intel Xeon).", "a stretch of the search for the lowest path, which is many r²SCAN relaxations and elastic bands, in our DFT code (95 atoms): 1,030 s on one H100.", "a search for single sites' forms with the learned potential PET-MAD-S 1.6, which only proposes structures, 2 runs (95 to 96 atoms): 70 to 202 s each on 4 vCPUs (AMD EPYC, Intel Xeon).", "r²SCAN relaxations of one site, in our DFT code, 2 runs (95 to 96 atoms): 123 to 335 s each on 8 vCPUs (AMD EPYC, AMD EPYC 9755)."]}